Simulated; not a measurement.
{"formula": "C10H12CdN4O4", "space_group": "P-1", "property": "band gap under pressure", "method": {"name": "r²SCAN+rVV10, from cells of slightly less and more volume with the shape and atoms relaxed, at 0 K", "program": "dft", "known_error": "In our tests of r²SCAN on nine mostly stiff crystals without moments, the gap's dE/d ln V was on average 1.0 eV from the measured one and its dE/dP 7 meV per GPa, though a soft crystal's error per GPa can be many times that."}, "notes": ["Its molecules, chains or layers are only weakly bound to one another, so the modulus, and any slope per GPa, is rough.", "The remaining notes are on the crystal's structure and ground state.", "The gap in r²SCAN+rVV10 is typically 20 to 30% too narrow, by our tests."], "caution": "Some of these results are doubtful; see the notes after them.", "structure": {"cell": {"a": 5.011, "b": 6.731, "c": 10.36, "alpha": 74.21, "beta": 84.81, "gamma": 68.72}, "sites": [["Cd", "1a", 0, 0, 0], ["C", "2i", 0.0427, 0.0159, 0.4304], ["C", "2i", 0.0324, 0.0615, 0.669], ["C", "2i", 0.2157, 0.133, 0.3636], ["C", "2i", 0.3647, 0.319, 0.9058], ["C", "2i", 0.456, 0.4723, 0.7907], ["O", "2i", 0.133, 0.2934, 0.8931], ["O", "2i", 0.4786, 0.7725, 0.9891], ["N", "2i", 0.0842, 0.0047, 0.2141], ["N", "2i", 0.2334, 0.1225, 0.2355], ["H", "2i", 0.1632, 0.1607, 0.6626], ["H", "2i", 0.3289, 0.6403, 0.7959], ["H", "2i", 0.3246, 0.2211, 0.3983], ["H", "2i", 0.3483, 0.1813, 0.1542], ["H", "2i", 0.3183, 0.5534, 0.2013], ["H", "2i", 0.5922, 0.5469, 0.3049]], "relaxed_in": "r²SCAN+rVV10", "starting_structure": "a measured one from the Crystallography Open Database"}, "values": {"gap_slope_with_pressure_meV_per_GPa": -50.6, "gap_slope_with_log_volume_eV": 0.64, "least_direct_gap_slope_with_log_volume_eV": 0.53, "hydrostatic_bulk_modulus_GPa": 12.7}, "ground_state": {"method": "r²SCAN+rVV10", "program": "dft", "energy_above_hull_meV_per_atom": 179, "band_gap_eV": 4.12, "magnetic_order": "none"}, "notes_on_the_results": {"notes": ["With 2% less and more volume (steps of 0.02 in ln V), and the shape and atoms relaxed, the pressure changes by +0.28 and −0.23 GPa, which is a bulk modulus of 12.7 GPa. Each 1% of volume changes a by 0.11%, b by 0.81% and c by 0.10%, and the angles too.", "The r²SCAN+rVV10 gap changes by −13 meV when squeezed and by +13 meV when stretched, so dE/d ln V is 0.64 eV and dE/dP is −50.6 meV per GPa.", "The least direct gap changes by −10 meV when squeezed and by +11 meV when stretched, so its dE/d ln V is 0.53 eV and its dE/dP is −41.7 meV per GPa.", "A slope of under 1 eV in the volume is within the method's error, so even its sign is unsure.", "The remaining notes are on the crystal's structure and ground state.", "Its volume ends 7% smaller and its cell's b ends 7% shorter than in the measured structure from which it began. The calculation leaves out thermal and zero-point expansion."]}, "run_times": {"this_property": ["r²SCAN+rVV10 relaxation in a fixed cell, 11 runs (31 atoms, 144 k-points): from 17 s (1 step) to 71 s (10 steps) on 16 vCPUs (AMD EPYC), summing to 8.7 min.", "r²SCAN+rVV10 single point with band energies, 3 runs (31 atoms, bands at 55 k-points): from 12 s (30 k-points) to 14 s (40 k-points) on 16 vCPUs (AMD EPYC), summing to 39 s.", "Together these used 2.5 vCPU-hours."]}}